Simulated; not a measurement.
{"formula": "BaTc2F11", "space_group": "I4/mcm", "property": "refractive index and optical absorption", "method": {"name": "r²SCAN by independent particles, moved to HSE06's gap, without excitons, local fields, phonons or spin–orbit coupling", "program": "dft", "known_error": "We have no test on magnets, and in our tests on 54 other crystals with direct gaps over 1.2 eV, it missed the refractive index measured below the gap by 3% on average."}, "notes": ["The onsets share the error of HSE06's gap. In our one test on a magnet of a 4d or 5d metal HSE06's gap was about 2 eV wider than the measured one, and in 44 magnetic insulators of 3d metals it missed by 0.7 eV on average.", "The remaining notes are on the crystal's structure and ground state.", "r²SCAN can choose the wrong magnetic order, or give one to a crystal that really has none."], "caution": "Some of these results are doubtful; see the notes after them.", "structure": {"cell": {"a": 9.171, "c": 11.299}, "sites": [["Ba", "4a", 0, 0, 0.25], ["Tc", "8h", 0.1549, 0.6549, 0], ["F", "4d", 0, 0.5, 0], ["F", "8h", 0.2955, 0.7955, 0], ["F", "32m", 0.0523, 0.2402, 0.3802]], "relaxed_in": "r²SCAN", "starting_structure": "a calculated one from the Alexandria database"}, "values": {"refractive_index_at_long_wavelengths": 2.48, "electronic_permittivity": 6.52, "refractive_index_at_589_nm": 1.42, "refractive_index_at_589_nm_by_polarisation": {"across c": 1.31, "along c": 1.64}, "birefringence_at_long_wavelengths": 1.497, "birefringence_at_589_nm": 0.402, "abbe_number": null, "onset_of_direct_absorption_at_1_per_μm_eV": 0.65, "onset_above_band_gap_eV": 0.01, "onset_of_direct_absorption_at_10_per_μm_eV": 0.69, "direct_absorption_at_589_nm_per_μm": 0, "efficiency_of_an_ideal_solar_cell_0.5_μm_thick_by_direct_absorption_percent": 5.8}, "ground_state": {"method": "r²SCAN", "program": "dft", "energy_above_hull_meV_per_atom": 17, "magnetic_order": "antiferromagnetic", "kind_of_order_is_decided_in_this_method": false}, "notes_on_the_results": {"notes": ["Every transition is moved up by 0.49 eV, which makes the least direct gap 0.64 eV, as in HSE06. That is also its band gap, to within 0.02 eV.", "The transition across r²SCAN's least direct gap is forbidden or nearly so: its Kane energy 2|p|²/m is under 0.01 eV. No transition at that point up to 3.0 eV higher has a mean Kane energy of 1 eV. But absorption is strong just above that gap, so the transition across the least direct gap doesn't describe the edge.", "Some polarisation reaches 1 per μm at 0.64 eV, and at 0.73 eV all of them do, a spread of 0.09 eV. By axis, it is first reached at 0.64 eV across c and 0.66 eV along c.", "Up to 8 eV, the mean ε₂, smoothed by 0.1 eV, has peaks of 14 at 0.8 eV, 0.69 at 4.2 eV and 3.5 at 6.3 eV.", "The mean index rises by 0.2025 from 656 to 486 nm, for an Abbe number of 2.1, which doesn't count, since the crystal absorbs at or near those wavelengths.", "The mean indices, the absorption, its onsets and the efficiency are from n and k averaged over the three principal polarisations, whose permittivities are the eigenvalues of the complex tensor. The electronic permittivity is the mean of those eigenvalues in the static limit, and so needn't be the mean index squared. At 589 nm the three polarisations have indices of 1.24, 1.38 and 1.64. The calculated state has less symmetry than the space group, so the principal polarisations aren't those that the space group singles out, and this spectrum is that of one domain. A figure across c is from ε averaged over that plane.", "Sunlight (AM1.5G) offers 61.3 mA/cm² above the band gap of 0.63 eV, of which a film 500 nm thick on a mirror, with no reflection at its front, absorbs 19.1. With only the radiative loss of a perfect absorber with that gap, a film's efficiency would be 5.8%. That is as uncertain as the absorption near the edge.", "At photon energies where a polarisation has a negative ε₁ and an ε₂ under 0.05, it reflects light and hardly absorbs it, so its k counts as zero in the absorption, the onsets and the efficiency. That holds for a uniform film, and for these smeared lines, which have no far tails. Lines with tails could absorb much of that light, and so could a film of very fine grains, unless all three ε₁ are negative. Counting that k would raise the efficiency from 5.8 to 10.9%. Part of the solar current comes from photon energies at which a polarisation has a negative ε₁, and a flat face would reflect over 90% of its light. Leaving those k out would lower the efficiency from 5.8 to 3.6%.", "The shift exceeds the gap that it corrects, so the strength of the absorption near the edge is uncertain. Where that absorption is strong, the index is uncertain too, even at long wavelengths. In a magnet one shift for all transitions is crude, and those within an ion's own shell, which colour many such crystals, are missing. Its magnetic order, with its orbitals, has less symmetry than the given structure, and so adds to any difference between polarisations. Domains, or warmth, would average that part out.", "The order of its spins splits polarisations that the given structure makes alike, so the spread of the onsets is unsure, and the birefringence may owe something to that order.", "The remaining notes are on the crystal's structure and ground state.", "In its magnetic order, a distortion shifts atoms by up to 0.01 Å, which is averaged out in the structure that is given.", "Without a U, the gap in r²SCAN of a compound with moments on an open d shell can be several times too narrow."]}, "run_times": {"this_property": ["HSE06 single point with band energies, 3 runs (56 atoms, 8 k-points, spin-polarised): from 2.3 min (bands at 4 k-points) to 4.0 min (bands at 5 k-points) on 32 vCPUs (Intel Xeon), summing to 8.9 min.", "PBEsol+U single point (56 atoms, 4 k-points, spin-polarised): 2.6 min on 4 vCPUs (Intel Xeon).", "PBEsol+U search for the lowest filling of the orbitals (56 atoms, 4 k-points, spin-polarised, light settings): 7.4 min on 16 vCPUs (Intel Xeon).", "PBEsol+U single point, 5 runs (56 atoms, 4 k-points, spin-polarised): 36 to 68 s each on 4 vCPUs (Intel Xeon), summing to 4.0 min.", "r²SCAN single point with independent-particle optics (56 atoms, 48 k-points, 24-point k-mesh for the optics, 484 bands, k·p interpolation between the k-points, spin-polarised): 5.3 min on 16 vCPUs (Intel Xeon).", "r²SCAN single point with independent-particle optics (56 atoms, 48 k-points, 1 k-point for the optics, 125 empty bands, spin-polarised): 7.0 min on 16 vCPUs (Intel Xeon).", "Together these used 10 vCPU-hours."]}}